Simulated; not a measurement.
{"series": "F, at the vacancy that O134 leaves in a stack of amorphous Al₂O₃ on amorphous InGa₃Zn₂O₈, and in stacks made from the same glass, by the channel's share of In among In and Ga", "what_changes": "the channel's share of In among In and Ga, and with it the glass's own bonds and built-in field, as it rearranged when its cations were replaced. So a change between members is partly an accident of this small cell, and needn't have the sign of the mean over a film", "about": "These values are gathered from the members' own records, and the series may have further members that aren't given here. A pair of members is compared in the methods that have both. The methods disagree on it if two put it in opposite orders, each by more than any stated margin, and it's otherwise too close to tell if one is within that margin. Signs are counted likewise. A percentage is null where the mean size is within the margin. Agreement between methods doesn't show that they're right.", "quantities": [{"quantity": "the binding energy against the free atoms or radicals, in eV, with the Fermi level at mid-gap in the material that each member names", "methods_and_checks": [{"for": ["50%: a vacancy of O, with amorphous InGaZnO₄"], "about": "Plane-wave PAW DFT, with waves that fade out about a cutoff of 510 eV and end at 561, the one k-point (¼, ¼, ¼) and 0.01 eV of Gaussian smearing. The meta-GGA r²SCAN and the screened hybrid HSE06 each relaxed all the atoms, at a fixed lattice. The learned potential PET-MAD proposed the forms. Each defect is in its lowest held charge, and a group such as OH is whole unless a note says otherwise. A layer's band edges are calculated apart, in the same functional on a k-mesh, and lined up by the potential at its inner atoms. They are the bulk material's, and lack a thin layer's confinement, though a monolayer's are those of the lone sheet. A crystal's have r²SCAN's shift from spin–orbit coupling, which nothing else has, and a glass's lie in the tails of its bands. Against 10 measured activation energies of H₂'s reaction with dangling bonds and of the H's loss, with zero-point terms, HSE06 was 0.35 eV off on average (16% of their size). That missed our marks, but beat predicting no change between like cases. The others' mean misses were: HISS 0.36 eV (17%), r²SCAN 0.39 eV (18%). At the Si and Ge of a channel, its barriers counted from H₂ in the gas were on average 0.33 eV too low (21%), and its energies to free an H atom 0.48 eV too high (18%). Some of the measured barriers count from H₂ dissolved in the oxide, which could move that first error by 0.1 eV (6%) either way. Those are all in Si, SiGe, SiC or SiO₂, and no other material's, passivant's or step's energy was checked. r²SCAN's anharmonic X–H stretches were on average 2.6% from 12 measured ones, some of them on free surfaces. That failed our check, as it did no better between like cases than predicting no change. Against 10 measured levels of dangling bonds at Si and SiC under SiO₂, HSE06 was 0.58 eV off on average (28% of the gap). That failed our check, as it did no better between like cases than predicting no change. On Si its +1/0 levels were on average 0.31 eV too low (28%), and its 0/−1 levels 0.13 eV too high (12%). On SiC those of a C adatom over a second-layer C, which may not be the measured centre, were 2.01 eV too high (62%). Against 46 measured levels of main-group defects in bulk crystals, placed in the middle of such stacks' channels, HSE06 gave a value for 43, and was 0.13 eV off on average (7% of the gap). That missed our marks, but beat predicting no change between like cases. Against 24 measured levels of transition metals placed likewise, HSE06 was 0.18 eV off on average (13% of the gap). That passed our check. Against 9 measured levels in insulators, which are less surely assigned, HSE06 gave a value for 7, and was 0.54 eV off on average (8% of the insulator's calculated gap), mostly too low. That missed our marks, but beat predicting no change between like cases. Against 36 measured valence offsets at insulators, HSE06 was 0.73 eV off on average (36% of their size), mostly too low. That missed our marks, but beat predicting no change between like cases. HSE06's isotropic hyperfine couplings were a median of 22% from 9 measured ones. That missed our marks, but beat predicting no change between like cases. For amorphous Al₂O₃ on amorphous InGaZnO₄, the HSE06 barrier for holes from amorphous InGaZnO₄ into amorphous Al₂O₃, as a mean over its interfaces, is 1.21 eV (127%) under one laboratory's measurement, and has the opposite sign, so which side's band edge is the higher is probably wrong here."}, {"for": ["75%: a vacancy of O, with amorphous In₃GaZn₂O₈"], "about": "Plane-wave PAW DFT, with waves that fade out about a cutoff of 510 eV and end at 561, the one k-point (¼, ¼, ¼) and 0.01 eV of Gaussian smearing. The meta-GGA r²SCAN and the screened hybrid HSE06 each relaxed all the atoms, at a fixed lattice. The learned potential PET-MAD proposed the forms. Each defect is in its lowest held charge, and a group such as OH is whole unless a note says otherwise. A layer's band edges are calculated apart, in the same functional on a k-mesh, and lined up by the potential at its inner atoms. They are the bulk material's, and lack a thin layer's confinement, though a monolayer's are those of the lone sheet. A crystal's have r²SCAN's shift from spin–orbit coupling, which nothing else has, and a glass's lie in the tails of its bands. Against 10 measured activation energies of H₂'s reaction with dangling bonds and of the H's loss, with zero-point terms, HSE06 was 0.35 eV off on average (16% of their size). That missed our marks, but beat predicting no change between like cases. The others' mean misses were: HISS 0.36 eV (17%), r²SCAN 0.39 eV (18%). At the Si and Ge of a channel, its barriers counted from H₂ in the gas were on average 0.33 eV too low (21%), and its energies to free an H atom 0.48 eV too high (18%). Some of the measured barriers count from H₂ dissolved in the oxide, which could move that first error by 0.1 eV (6%) either way. Those are all in Si, SiGe, SiC or SiO₂, and no other material's, passivant's or step's energy was checked. r²SCAN's anharmonic X–H stretches were on average 2.6% from 12 measured ones, some of them on free surfaces. That failed our check, as it did no better between like cases than predicting no change. Against 10 measured levels of dangling bonds at Si and SiC under SiO₂, HSE06 was 0.58 eV off on average (28% of the gap). That failed our check, as it did no better between like cases than predicting no change. On Si its +1/0 levels were on average 0.31 eV too low (28%), and its 0/−1 levels 0.13 eV too high (12%). On SiC those of a C adatom over a second-layer C, which may not be the measured centre, were 2.01 eV too high (62%). Against 46 measured levels of main-group defects in bulk crystals, placed in the middle of such stacks' channels, HSE06 gave a value for 43, and was 0.13 eV off on average (7% of the gap). That missed our marks, but beat predicting no change between like cases. Against 24 measured levels of transition metals placed likewise, HSE06 was 0.18 eV off on average (13% of the gap). That passed our check. Against 9 measured levels in insulators, which are less surely assigned, HSE06 gave a value for 7, and was 0.54 eV off on average (8% of the insulator's calculated gap), mostly too low. That missed our marks, but beat predicting no change between like cases. Against 36 measured valence offsets at insulators, HSE06 was 0.73 eV off on average (36% of their size), mostly too low. That missed our marks, but beat predicting no change between like cases. HSE06's isotropic hyperfine couplings were a median of 22% from 9 measured ones. That missed our marks, but beat predicting no change between like cases."}], "members": [{"member": "50%: a vacancy of O, with amorphous InGaZnO₄", "note": "At mid-gap HSE06 has the charge +2 when bare, and +1 with the passivant.", "HSE06": 3.3, "HISS": 3.34, "r²SCAN": 3.94}, {"member": "75%: a vacancy of O, with amorphous In₃GaZn₂O₈", "note": "At mid-gap HSE06 has the charge +2 when bare, and +1 with the passivant.", "HSE06": 3.47, "HISS": 3.58, "r²SCAN": 4.19}], "agreement": {"margin": 0.05, "all methods": {"on_each_member's_sign": {"agree": 2, "disagree": 0}, "on_each_pair's_order": {"agree": 1, "disagree": 0}}, "HISS against HSE06": {"on_each_member's_sign": {"agree": 2, "disagree": 0}, "on_each_pair's_order": {"agree": 1, "disagree": 0}, "mean_difference": 0.075, "mean_absolute_difference_as_percent_of_the_mean_size": 2.2, "mean_absolute_difference_in_changes_between_members_as_percent_of_their_mean_size": 41.2}, "r²SCAN against HSE06": {"on_each_member's_sign": {"agree": 2, "disagree": 0}, "on_each_pair's_order": {"agree": 1, "disagree": 0}, "mean_difference": 0.68, "mean_absolute_difference_as_percent_of_the_mean_size": 20.1, "mean_absolute_difference_in_changes_between_members_as_percent_of_their_mean_size": 47.1}}}, {"quantity": "the energy that passivation takes up, in eV, with atoms exchanged with their elements and the Fermi level at mid-gap in the material that each member names", "methods_and_checks": [{"for": ["50%: a vacancy of O, with amorphous InGaZnO₄"], "about": "Plane-wave PAW DFT, with waves that fade out about a cutoff of 510 eV and end at 561, the one k-point (¼, ¼, ¼) and 0.01 eV of Gaussian smearing. The meta-GGA r²SCAN and the screened hybrid HSE06 each relaxed all the atoms, at a fixed lattice. The learned potential PET-MAD proposed the forms. Each defect is in its lowest held charge, and a group such as OH is whole unless a note says otherwise. A layer's band edges are calculated apart, in the same functional on a k-mesh, and lined up by the potential at its inner atoms. They are the bulk material's, and lack a thin layer's confinement, though a monolayer's are those of the lone sheet. A crystal's have r²SCAN's shift from spin–orbit coupling, which nothing else has, and a glass's lie in the tails of its bands. Against 10 measured activation energies of H₂'s reaction with dangling bonds and of the H's loss, with zero-point terms, HSE06 was 0.35 eV off on average (16% of their size). That missed our marks, but beat predicting no change between like cases. The others' mean misses were: HISS 0.36 eV (17%), r²SCAN 0.39 eV (18%). At the Si and Ge of a channel, its barriers counted from H₂ in the gas were on average 0.33 eV too low (21%), and its energies to free an H atom 0.48 eV too high (18%). Some of the measured barriers count from H₂ dissolved in the oxide, which could move that first error by 0.1 eV (6%) either way. Those are all in Si, SiGe, SiC or SiO₂, and no other material's, passivant's or step's energy was checked. r²SCAN's anharmonic X–H stretches were on average 2.6% from 12 measured ones, some of them on free surfaces. That failed our check, as it did no better between like cases than predicting no change. Against 10 measured levels of dangling bonds at Si and SiC under SiO₂, HSE06 was 0.58 eV off on average (28% of the gap). That failed our check, as it did no better between like cases than predicting no change. On Si its +1/0 levels were on average 0.31 eV too low (28%), and its 0/−1 levels 0.13 eV too high (12%). On SiC those of a C adatom over a second-layer C, which may not be the measured centre, were 2.01 eV too high (62%). Against 46 measured levels of main-group defects in bulk crystals, placed in the middle of such stacks' channels, HSE06 gave a value for 43, and was 0.13 eV off on average (7% of the gap). That missed our marks, but beat predicting no change between like cases. Against 24 measured levels of transition metals placed likewise, HSE06 was 0.18 eV off on average (13% of the gap). That passed our check. Against 9 measured levels in insulators, which are less surely assigned, HSE06 gave a value for 7, and was 0.54 eV off on average (8% of the insulator's calculated gap), mostly too low. That missed our marks, but beat predicting no change between like cases. Against 36 measured valence offsets at insulators, HSE06 was 0.73 eV off on average (36% of their size), mostly too low. That missed our marks, but beat predicting no change between like cases. HSE06's isotropic hyperfine couplings were a median of 22% from 9 measured ones. That missed our marks, but beat predicting no change between like cases. For amorphous Al₂O₃ on amorphous InGaZnO₄, the HSE06 barrier for holes from amorphous InGaZnO₄ into amorphous Al₂O₃, as a mean over its interfaces, is 1.21 eV (127%) under one laboratory's measurement, and has the opposite sign, so which side's band edge is the higher is probably wrong here."}, {"for": ["75%: a vacancy of O, with amorphous In₃GaZn₂O₈"], "about": "Plane-wave PAW DFT, with waves that fade out about a cutoff of 510 eV and end at 561, the one k-point (¼, ¼, ¼) and 0.01 eV of Gaussian smearing. The meta-GGA r²SCAN and the screened hybrid HSE06 each relaxed all the atoms, at a fixed lattice. The learned potential PET-MAD proposed the forms. Each defect is in its lowest held charge, and a group such as OH is whole unless a note says otherwise. A layer's band edges are calculated apart, in the same functional on a k-mesh, and lined up by the potential at its inner atoms. They are the bulk material's, and lack a thin layer's confinement, though a monolayer's are those of the lone sheet. A crystal's have r²SCAN's shift from spin–orbit coupling, which nothing else has, and a glass's lie in the tails of its bands. Against 10 measured activation energies of H₂'s reaction with dangling bonds and of the H's loss, with zero-point terms, HSE06 was 0.35 eV off on average (16% of their size). That missed our marks, but beat predicting no change between like cases. The others' mean misses were: HISS 0.36 eV (17%), r²SCAN 0.39 eV (18%). At the Si and Ge of a channel, its barriers counted from H₂ in the gas were on average 0.33 eV too low (21%), and its energies to free an H atom 0.48 eV too high (18%). Some of the measured barriers count from H₂ dissolved in the oxide, which could move that first error by 0.1 eV (6%) either way. Those are all in Si, SiGe, SiC or SiO₂, and no other material's, passivant's or step's energy was checked. r²SCAN's anharmonic X–H stretches were on average 2.6% from 12 measured ones, some of them on free surfaces. That failed our check, as it did no better between like cases than predicting no change. Against 10 measured levels of dangling bonds at Si and SiC under SiO₂, HSE06 was 0.58 eV off on average (28% of the gap). That failed our check, as it did no better between like cases than predicting no change. On Si its +1/0 levels were on average 0.31 eV too low (28%), and its 0/−1 levels 0.13 eV too high (12%). On SiC those of a C adatom over a second-layer C, which may not be the measured centre, were 2.01 eV too high (62%). Against 46 measured levels of main-group defects in bulk crystals, placed in the middle of such stacks' channels, HSE06 gave a value for 43, and was 0.13 eV off on average (7% of the gap). That missed our marks, but beat predicting no change between like cases. Against 24 measured levels of transition metals placed likewise, HSE06 was 0.18 eV off on average (13% of the gap). That passed our check. Against 9 measured levels in insulators, which are less surely assigned, HSE06 gave a value for 7, and was 0.54 eV off on average (8% of the insulator's calculated gap), mostly too low. That missed our marks, but beat predicting no change between like cases. Against 36 measured valence offsets at insulators, HSE06 was 0.73 eV off on average (36% of their size), mostly too low. That missed our marks, but beat predicting no change between like cases. HSE06's isotropic hyperfine couplings were a median of 22% from 9 measured ones. That missed our marks, but beat predicting no change between like cases."}], "members": [{"member": "50%: a vacancy of O, with amorphous InGaZnO₄", "note": "At mid-gap HSE06 has the charge +2 when bare, and +1 with the passivant.", "HSE06": -2.52, "HISS": -2.69, "r²SCAN": -3.09}, {"member": "75%: a vacancy of O, with amorphous In₃GaZn₂O₈", "note": "At mid-gap HSE06 has the charge +2 when bare, and +1 with the passivant.", "HSE06": -2.69, "HISS": -2.93, "r²SCAN": -3.33}], "agreement": {"margin": 0.05, "all methods": {"on_each_member's_sign": {"agree": 2, "disagree": 0}, "on_each_pair's_order": {"agree": 1, "disagree": 0}}, "HISS against HSE06": {"on_each_member's_sign": {"agree": 2, "disagree": 0}, "on_each_pair's_order": {"agree": 1, "disagree": 0}, "mean_difference": -0.205, "mean_absolute_difference_as_percent_of_the_mean_size": 7.9, "mean_absolute_difference_in_changes_between_members_as_percent_of_their_mean_size": 41.2}, "r²SCAN against HSE06": {"on_each_member's_sign": {"agree": 2, "disagree": 0}, "on_each_pair's_order": {"agree": 1, "disagree": 0}, "mean_difference": -0.605, "mean_absolute_difference_as_percent_of_the_mean_size": 23.2, "mean_absolute_difference_in_changes_between_members_as_percent_of_their_mean_size": 41.2}}}]}